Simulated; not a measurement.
{"formula": "In2SnSe5", "space_group": "P1", "property": "electric field gradients and quadrupole couplings", "method": {"name": "r²SCAN+rVV10", "program": "dft", "known_error": "In our tests on 74 crystals, 83 quadrupole couplings of various elements lay typically 10% from the measured ones, and within 25% four times in five, though small ones can be far off."}, "notes": ["The gradients are for atoms at rest. Vzz is the tensor's principal value of largest size. A coupling is the size of eQVzz/h, for the isotope's tabulated quadrupole moment Q (Stone, IAEA, INDC(NDS)-0833, 2021). A site's number counts its element's sites in the structure's order.", "Spin–orbit coupling is left out, which can move the gradients at and beside In and Sn. In our tests it moved some heavy elements' by next to nothing, and Bi's in Bi₂Se₃ by over half.", "The remaining notes are on the crystal's structure and ground state.", "The gap in r²SCAN+rVV10 is typically 20 to 30% too narrow, by our tests."], "caution": "Some of these results are doubtful; see the notes after them.", "values": {"sites": {"In1": {"Vzz_1e21_V_per_m2": -8.53, "asymmetry": 0.62, "Vzz_axis": "towards a neighbouring Se", "isotope": "115In", "quadrupole_coupling_size_MHz": 159, "highest_NQR_line_MHz": 25.7}, "In2": {"Vzz_1e21_V_per_m2": 12.9, "asymmetry": 0.9, "Vzz_axis": "at 89° to its shortest bond (to Se)", "isotope": "115In", "quadrupole_coupling_size_MHz": 241, "highest_NQR_line_MHz": 37.4}, "Sn": {"Vzz_1e21_V_per_m2": 11.7, "asymmetry": 0.7}, "Se1": {"Vzz_1e21_V_per_m2": 18.3, "asymmetry": 0.86}, "Se2": {"Vzz_1e21_V_per_m2": -34.2, "asymmetry": 0.78}, "Se3": {"Vzz_1e21_V_per_m2": -13.4, "asymmetry": 0.75}, "Se4": {"Vzz_1e21_V_per_m2": -34.5, "asymmetry": 0.25}, "Se5": {"Vzz_1e21_V_per_m2": -34.6, "asymmetry": 0.83}}}, "structure": {"cell": {"a": 6.569, "b": 6.496, "c": 6.997, "alpha": 70.4, "beta": 70.43, "gamma": 69.76}, "sites": [["In", "1a", 0, 0, 0], ["In", "1a", 0.4419, 0.3858, 0.8248], ["Sn", "1a", 1.0078, 0.5874, 0.5747], ["Se", "1a", 0.0105, 0.6144, 0.9385], ["Se", "1a", 0.2162, 0.8541, 0.2907], ["Se", "1a", 0.2765, 0.1749, 0.6564], ["Se", "1a", 0.6005, 0.213, 0.1382], ["Se", "1a", 0.6604, 0.6114, 0.4888]], "relaxed_in": "r²SCAN+rVV10", "starting_structure": "a calculated one from the Alexandria database"}, "ground_state": {"method": "r²SCAN+rVV10", "program": "dft", "energy_above_hull_meV_per_atom": 112, "magnetic_order": "none"}, "notes_on_the_results": {"notes": ["By Löwdin's projections, In1's p orbital along the axis of Vzz holds 0.55 electrons, and the two across it 0.51 each on average; In2's p orbital along the axis of Vzz holds 0.47 electrons, and the two across it 0.54 each on average. These counts move charge from anions to cations, so they compare only between sites with like neighbours, and to about 0.03 electron. In our tests an imbalance of under 0.2 electron followed the gradient poorly.", "Where the asymmetry is near 1, Vzz's sign and axis say little."]}, "run_times": {"this_property": ["r²SCAN+rVV10 single point with electric field gradients (8 atoms, 175 k-points): 20 s on 16 vCPUs (AMD EPYC).", "r²SCAN+rVV10 single point (8 atoms, 175 k-points): 26 s on 16 vCPUs (AMD EPYC).", "Together these used 12 vCPU-minutes."]}}